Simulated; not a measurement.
{"material": "amorphous Ti₀.₈Ho₀.₂O₁.₁₆N₀.₅ on 4H-SiC", "family": "amorphous insulators on GaN and silicon carbide", "design": {"channel": "4H-SiC", "host": "Ti", "guest": "Ho", "share": 0.2, "nitrogen": 0.3}, "what": "one cell of amorphous Ti₀.₈Ho₀.₂O₁.₁₆N₀.₅", "formula": "Ho8Ti32N20O46", "method": "Quenched from the melt with the learned potential PET-MAD, which also gave the vibrations, and relaxed with its cell in r²SCAN (our DFT code). The gap with vibrations is from one snapshot, so its difference from the gap at rest is noisy. A gap is at Γ. It passes over one filled level for every 20 anions, and up to as many empty ones that are spread over fewer than ten atoms. The optical permittivity is from r²SCAN in VASP.", "check_against_measurements": {"summary": "Barriers for holes were compared with 18 photoemission values from three groups, mostly of simple oxides on GaN. A change of insulator within one group's values was 0.63 eV off, against 1.03 eV for predicting no change, but among the metal oxides alone it was hardly better than predicting no change. Barriers for electrons failed the same check (1.6 eV off, no better than no change), and oxynitrides, the interface's own dipole and the other properties are unchecked.", "properties": {"barrier for holes": {"bar": "missed, with an error in a change of 0.63 eV, where 0.5 was allowed and predicting no change gives 1.03", "least_change_taken_as_resolved": "0.65 eV"}}, "failed": {"barrier for electrons": "an error in a change of 1.63 eV, against a bar of 0.50 and 1.60 for predicting no change"}}, "known_limit": "Against 12 measured cases on GaN and SiC, ten of this method's conduction edges were within about 0.8 eV, as often high as low. MgO's was about 3 eV too low, and that of an oxide of Al and Ti 1.5 eV too high. So a change in the barrier for electrons between insulators was no better than predicting none. Where our DFT code holds a lanthanide's 4f shell in the core, it uses pslibrary's PAW files with an added f projector. That projector was set by agreement with VASP, so a repeat in VASP isn't wholly independent.", "caveats": ["The learned potential treated Ho as Y. DFT has Ho with its 4f shell in the core, so the edges leave out any 4f levels.", "By our own rule, a cell is partly crystallised if its cations' strongest Bragg peak is over half a perfect crystal's. Glassy ones have 0.15 to 0.4 of it, and some lie between.", "The hybrid's gaps of these glasses can miss those of real films by about 2 eV either way. Silica's is 9.9 eV against a measured 8.9 (Afanas'ev and Stesmans, 2000), and MgO's barriers on GaN are 2.3 eV for holes and 0.1 for electrons, against a measured 1.2 and 2.8 (Supardan and colleagues, 2019)."], "quench_ps": 14.4, "partly_crystallised": false, "gap_ev": {"r2scan": 2.599, "hse06": 3.553, "dielectric_dependent_pbe0": 3.533, "dielectric_dependent_pbe0_with_vibrations": 3.101}, "cations": {"Ho": {"anions_around": 7.75, "median_bond_angstrom": 2.37}, "Ti": {"anions_around": 5.594, "median_bond_angstrom": 1.979}}, "largest_force_left_ev_angstrom": 0.052, "structure_from_learned_potential": {"lattice_angstrom": [[10.868, 0.0, 0.0], [0.0, 10.868, 0.0], [0.0, 0.0, 10.868]], "sites_fractional": [["O", 0.7261, 0.7027, 0.8644], ["Ho", 0.0199, 0.4039, 0.9493], ["Ti", 0.6677, 0.7182, 0.1748], ["Ti", 0.378, 0.6396, 0.6312], ["Ti", 0.3762, 0.9635, 0.879], ["Ti", 0.2981, 0.5001, 0.8485], ["O", 0.394, 0.2876, 0.8488], ["O", 0.6401, 0.3882, 0.2281], ["O", 0.5715, 0.8175, 0.4685], ["N", 0.4435, 0.5909, 0.479], ["O", 0.1943, 0.4296, 0.4347], ["O", 0.9719, 0.0459, 0.0017], ["Ti", 0.4722, 0.4541, 0.1307], ["Ti", 0.0669, 0.1699, 0.1307], ["N", 0.8913, 0.5517, 0.3468], ["Ti", 0.4041, 0.6941, 0.0298], ["Ho", 0.8114, 0.8334, 0.7207], ["Ti", 0.9698, 0.6543, 0.2165], ["Ho", 0.2513, 0.6315, 0.3604], ["Ti", 0.0503, 0.9569, 0.8632], ["O", 0.1869, 0.0275, 0.4959], ["O", 0.8208, 0.1951, 0.5658], ["O", 0.4453, 0.9949, 0.5332], ["N", 0.9672, 0.8066, 0.9074], ["N", 0.8812, 0.272, 0.0454], ["Ti", 0.5197, 0.8751, 0.6607], ["Ti", 0.7248, 0.8613, 0.3831], ["N", 0.5294, 0.9337, 0.8194], ["O", 0.9655, 0.0461, 0.4391], ["Ti", 0.2876, 0.978, 0.6138], ["N", 0.1579, 0.41, 0.7936], ["O", 0.3103, 0.8322, 0.3511], ["Ti", 0.8541, 0.1339, 0.3594], ["O", 0.0972, 0.1314, 0.8139], ["O", 0.8172, 0.6345, 0.1066], ["Ti", 0.9005, 0.9162, 0.1086], ["N", 0.3735, 0.4777, 0.6909], ["Ti", 0.5716, 0.2884, 0.8471], ["Ti", 0.1541, 0.4515, 0.6084], ["N", 0.6829, 0.4741, 0.5116], ["O", 0.0941, 0.5388, 0.2527], ["O", 0.4067, 0.094, 0.9885], ["N", 0.0379, 0.8137, 0.1519], ["Ti", 0.8768, 0.6549, 0.9436], ["Ti", 0.8579, 0.1598, 0.9007], ["O", 0.3798, 0.2709, 0.4115], ["N", 0.4026, 0.2787, 0.1783], ["O", 0.3575, 0.4875, 0.2654], ["N", 0.9885, 0.4673, 0.5498], ["Ti", 0.3363, 0.2569, 0.0188], ["O", 0.7485, 0.8799, 0.0512], ["O", 0.4374, 0.6412, 0.8656], ["O", 0.6038, 0.227, 0.4392], ["N", 0.3503, 0.4591, 0.0133], ["O", 0.1638, 0.0579, 0.1873], ["O", 0.7228, 0.0309, 0.4019], ["O", 0.1691, 0.2582, 0.6176], ["Ti", 0.2781, 0.3393, 0.2999], ["O", 0.4322, 0.8559, 0.0222], ["Ti", 0.1378, 0.7389, 0.7088], ["Ti", 0.4567, 0.9073, 0.366], ["O", 0.0536, 0.7356, 0.3903], ["O", 0.8353, 0.8135, 0.2653], ["O", 0.6664, 0.6276, 0.3228], ["Ti", 0.2187, 0.2361, 0.7757], ["N", 0.5766, 0.6953, 0.6675], ["O", 0.1963, 0.6541, 0.855], ["O", 0.9063, 0.2737, 0.7898], ["O", 0.1985, 0.8964, 0.9311], ["O", 0.6531, 0.1541, 0.1843], ["O", 0.8668, 0.312, 0.3483], ["Ho", 0.4942, 0.3751, 0.5493], ["Ti", 0.5949, 0.6084, 0.8111], ["Ti", 0.952, 0.6577, 0.5063], ["Ti", 0.744, 0.4563, 0.3516], ["O", 0.5856, 0.3754, 0.0008], ["N", 0.6848, 0.1748, 0.9298], ["O", 0.7997, 0.7545, 0.5096], ["O", 0.1037, 0.2882, 0.2658], ["N", 0.1985, 0.6296, 0.5848], ["N", 0.9735, 0.7049, 0.6697], ["O", 0.4496, 0.0514, 0.2752], ["O", 0.8843, 0.5176, 0.8489], ["N", 0.5935, 0.8583, 0.2495], ["Ti", 0.1276, 0.7482, 0.0131], ["Ho", 0.1143, 0.933, 0.3346], ["Ho", 0.5791, 0.995, 0.0694], ["Ti", 0.7116, 0.2811, 0.0844], ["N", 0.3414, 0.822, 0.6768], ["O", 0.3155, 0.0775, 0.7489], ["O", 0.2565, 0.6968, 0.1137], ["O", 0.8915, 0.0166, 0.7757], ["N", 0.1681, 0.2515, 0.0118], ["O", 0.6809, 0.9685, 0.6301], ["Ti", 0.0152, 0.4231, 0.3671], ["Ho", 0.0105, 0.1138, 0.6245], ["N", 0.537, 0.6247, 0.1087], ["O", 0.5889, 0.2294, 0.6803], ["Ho", 0.8212, 0.4097, 0.6714], ["Ti", 0.5145, 0.2017, 0.2929], ["Ti", 0.605, 0.6375, 0.4915], ["Ti", 0.6699, 0.1254, 0.5669], ["O", 0.1079, 0.9191, 0.6965], ["O", 0.0274, 0.5974, 0.0348], ["O", 0.6362, 0.4423, 0.7764], ["O", 0.9096, 0.0623, 0.2163]]}, "structure_after_r2scan": {"lattice_angstrom": [[10.596, -0.111, -0.165], [-0.111, 10.707, -0.11], [-0.165, -0.11, 11.128]], "sites_fractional": [["O", 0.7189, 0.6963, 0.8711], ["Ho", 0.0347, 0.4055, 0.9588], ["Ti", 0.6644, 0.732, 0.1771], ["Ti", 0.344, 0.6508, 0.6258], ["Ti", 0.3981, 0.9532, 0.8546], ["Ti", 0.3003, 0.4866, 0.8412], ["O", 0.3839, 0.3023, 0.8411], ["O", 0.6274, 0.3885, 0.2322], ["O", 0.5787, 0.8242, 0.4652], ["N", 0.4136, 0.6194, 0.4772], ["O", 0.1993, 0.427, 0.4315], ["O", 0.9771, 0.0422, 0.0026], ["Ti", 0.4734, 0.4597, 0.1274], ["Ti", 0.0764, 0.1639, 0.1267], ["N", 0.8951, 0.5609, 0.3623], ["Ti", 0.4005, 0.6894, 0.0144], ["Ho", 0.8134, 0.8241, 0.7278], ["Ti", 0.9686, 0.6559, 0.2291], ["Ho", 0.2569, 0.6557, 0.3283], ["Ti", 0.0446, 0.9482, 0.8671], ["O", 0.1542, 0.9869, 0.5293], ["O", 0.821, 0.209, 0.5933], ["O", 0.4607, 0.0111, 0.5245], ["N", 0.9541, 0.8003, 0.9302], ["N", 0.8924, 0.2723, 0.0547], ["Ti", 0.5386, 0.876, 0.6502], ["Ti", 0.743, 0.8571, 0.3985], ["N", 0.555, 0.9328, 0.807], ["O", 0.9837, 0.1081, 0.4236], ["Ti", 0.3066, 0.9872, 0.6016], ["N", 0.1502, 0.4007, 0.7857], ["O", 0.3061, 0.8605, 0.3493], ["Ti", 0.8507, 0.1443, 0.3323], ["O", 0.1016, 0.1037, 0.7975], ["O", 0.8118, 0.6258, 0.1234], ["Ti", 0.9033, 0.9078, 0.101], ["N", 0.3509, 0.4796, 0.6692], ["Ti", 0.5722, 0.2826, 0.8476], ["Ti", 0.1623, 0.4294, 0.6038], ["N", 0.6714, 0.4827, 0.5104], ["O", 0.0933, 0.5364, 0.2535], ["O", 0.4249, 0.1013, 0.9702], ["N", 0.0425, 0.8154, 0.1605], ["Ti", 0.8617, 0.6424, 0.9651], ["Ti", 0.8638, 0.1597, 0.9013], ["O", 0.396, 0.2845, 0.4028], ["N", 0.4001, 0.2823, 0.1725], ["O", 0.3615, 0.4981, 0.2574], ["N", 0.9941, 0.4508, 0.5403], ["Ti", 0.3417, 0.2535, 0.0121], ["O", 0.7346, 0.8707, 0.0658], ["O", 0.4305, 0.6364, 0.8466], ["O", 0.6179, 0.2306, 0.4399], ["N", 0.3444, 0.4646, 0.0085], ["O", 0.177, 0.0606, 0.1966], ["O", 0.7428, 0.0295, 0.406], ["O", 0.1673, 0.2428, 0.6135], ["Ti", 0.2827, 0.3481, 0.2933], ["O", 0.4388, 0.8545, 0.9981], ["Ti", 0.0845, 0.7033, 0.7394], ["Ti", 0.4637, 0.9265, 0.3598], ["O", 0.0641, 0.7362, 0.386], ["O", 0.8373, 0.8143, 0.27], ["O", 0.662, 0.6359, 0.3296], ["Ti", 0.2161, 0.2262, 0.7725], ["N", 0.5938, 0.6996, 0.6594], ["O", 0.1846, 0.6346, 0.8727], ["O", 0.9188, 0.2785, 0.8048], ["O", 0.1946, 0.8832, 0.9206], ["O", 0.6788, 0.1591, 0.1907], ["O", 0.8593, 0.3222, 0.3361], ["Ho", 0.4985, 0.3684, 0.5626], ["Ti", 0.5923, 0.6069, 0.7972], ["Ti", 0.9742, 0.6449, 0.5112], ["Ti", 0.736, 0.4694, 0.3586], ["O", 0.5828, 0.3754, 0.9975], ["N", 0.6892, 0.1791, 0.9318], ["O", 0.84, 0.7806, 0.5152], ["O", 0.1084, 0.2939, 0.2516], ["N", 0.1617, 0.6418, 0.5978], ["N", 0.9302, 0.6385, 0.6899], ["O", 0.4666, 0.0667, 0.2649], ["O", 0.8692, 0.4982, 0.8828], ["N", 0.5805, 0.8584, 0.2498], ["Ti", 0.1243, 0.7464, 0.0221], ["Ho", 0.1004, 0.9452, 0.3371], ["Ho", 0.5703, 1.0, 0.088], ["Ti", 0.7215, 0.2837, 0.0806], ["N", 0.3552, 0.8419, 0.68], ["O", 0.3296, 0.0828, 0.7395], ["O", 0.2667, 0.7052, 0.1194], ["O", 0.8755, 0.0183, 0.7918], ["N", 0.1707, 0.2351, 0.9977], ["O", 0.7002, 0.9677, 0.6222], ["Ti", 0.0184, 0.4186, 0.3647], ["Ho", 0.9961, 0.0947, 0.6232], ["N", 0.5359, 0.6295, 0.098], ["O", 0.5759, 0.2182, 0.6812], ["Ho", 0.8423, 0.4268, 0.6869], ["Ti", 0.5298, 0.2271, 0.2909], ["Ti", 0.5839, 0.6445, 0.4868], ["Ti", 0.6754, 0.1287, 0.5689], ["O", 0.0319, 0.8706, 0.7086], ["O", 0.0247, 0.5974, 0.0488], ["O", 0.6304, 0.4374, 0.7652], ["O", 0.9238, 0.051, 0.2118]]}, "run_times": ["r²SCAN and HSE06 on the channel's crystal in our DFT code (8 atoms): 8 s on 16 vCPUs (Intel Xeon).", "melt, quench and vibrations of the glass with PET-MAD, 6 runs (106 atoms): 894 to 1,368 s each on 4 vCPUs (AMD EPYC, Intel Xeon).", "r²SCAN relaxation of the glass in our DFT code, 6 runs (106 atoms): 441 to 1,061 s each on 16 vCPUs (AMD EPYC, Intel Xeon).", "levels of the glass in our DFT code, once with HSE06 and twice with dielectric-dependent PBE0, 6 runs (106 atoms): 370 to 602 s each on 16 vCPUs (AMD EPYC, Intel Xeon).", "melt and quench of the insulator on the channel with PET-MAD, 10 runs (279 atoms): 581 to 1,340 s each on 16 vCPUs (AMD EPYC, Intel Xeon).", "r²SCAN relaxation of the stack in our DFT code, 10 runs (375 atoms): 239 to 517 s each on 16 vCPUs (AMD EPYC, Intel Xeon)."]}